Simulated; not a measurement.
{"formula": "C18H12N6O4Zn", "space_group": "C2", "property": "point defect", "of": {"defect": "H vacancy", "site": ["H", "4c", 0.1422, 0.9398, 0.4114]}, "method": {"name": "r²SCAN+rVV10 supercell at one k-point, searched from several starting structures in PBEsol, corrected for its size, and set against HSE06's band edges", "program": "VASP 6.6.1, with our DFT code for the band edges and the permittivity, and pydefect 0.10.1 for the correction"}, "notes": ["Only the nearest neighbours are listed, so longer bonds may be left out.", "The remaining notes are on the crystal's structure and ground state.", "The gap in r²SCAN+rVV10 is typically 20 to 30% too narrow, by our tests."], "caution": "Some of these results are doubtful; see the notes after them.", "values": {"stable_charges": null, "transition_levels": null, "formation_energy_with_fermi_level_at_valence_band_top_eV": null, "formation_energy_with_fermi_level_in_mid_gap_eV": null}, "structure": {"cell": {"a": 13.06, "b": 7.882, "c": 8.172, "beta": 94.35}, "sites": [["Zn", "2a", 0, -0.001, 0], ["C", "4c", 0.0907, 0.2446, 0.2424], ["C", "4c", 0.0887, 0.8967, 0.7168], ["C", "4c", 0.1166, 0.5906, 0.6458], ["C", "4c", 0.1183, 0.7614, 0.6012], ["C", "4c", 0.1314, 0.4655, 0.5309], ["C", "4c", 0.1404, 0.8066, 0.4428], ["C", "4c", 0.1469, 0.5144, 0.3709], ["C", "4c", 0.1545, 0.6835, 0.326], ["C", "4c", 0.1964, 0.3883, 0.1051], ["O", "4c", 0.0603, 0.8422, 0.8549], ["O", "4c", 0.0907, 0.0477, 0.6753], ["N", "4c", 0.1036, 0.1636, 0.1051], ["N", "4c", 0.148, 0.3874, 0.2479], ["N", "4c", 0.1714, 0.2539, 0.0174], ["H", "4c", 0.0385, 0.2057, 0.3318], ["H", "4c", 0.1013, 0.5569, 0.7701], ["H", "4c", 0.13, 0.3324, 0.5646], ["H", "4c", 0.1422, 0.9398, 0.4114], ["H", "4c", 0.1674, 0.7179, 0.2008], ["H", "4c", 0.2483, 0.4878, 0.0736]], "relaxed_in": "r²SCAN+rVV10", "starting_structure": "a measured one from the Crystallography Open Database"}, "ground_state": {"method": "r²SCAN+rVV10", "program": "our DFT code", "energy_above_hull_meV_per_atom": 240, "magnetic_order": "none"}, "notes_on_the_results": {"notes": ["Charges from +3 to −1 were calculated, in a supercell of 123 atoms whose images lie 10.8 Å apart. There, at one mean-value k-point, away from Γ, VASP relaxed eleven defect structures with PBEsol, and then, with r²SCAN+rVV10, the best at each charge that the defect held. A relaxation stops, often at its first step in the second functional, once it is predicted to gain under 4 meV more in the first or 8 meV in the second, and that gain is counted. One that runs out of steps may have up to 50 meV left. The size correction (after Kumagai and Oba) uses a static permittivity of 3.1 to 9.5 by axis. Of two sites it is on the one that is lowest at a charge of +1, by 1.45 eV in PBEsol. Its other charges were started only there, and on another site its levels may differ. Of the six sites that H has, only three were calculated.", "The band edges are HSE06's, by our DFT code, 4.4 eV apart. Aligned by the mean electrostatic potential, HSE06's valence-band top lies 0.37 eV below r²SCAN+rVV10's, and its conduction-band bottom 0.41 eV above r²SCAN+rVV10's, whose gap is 3.61 eV with the supercell's settings. Unless it is said below, a deep level stays put while those edges move, so its depth changes by that edge's shift.", "The defect's levels aren't settled, since at a charge of +3 a run didn't finish or didn't settle, and at a charge of +2 the whole cell rearranged. Started from the same rearrangement, the perfect supercell gains nothing that matters in PBEsol, so the rearrangement is the defect's own, and reaches too far for this cell.", "The study goes on without counting those runs of the defect, so none of the numbers below is settled. That leaves no calculated state at a charge of +3 and +2, though one there may be stable. It may lie far lower, so any formation energy below may be far too high, and any charge beyond those that were calculated is a guess. As the Fermi level rises through the gap, the defect's charge goes from +1 to 0, then −1. (+1/0) lies 1.32 eV above the valence-band top and 3.08 eV below the conduction-band bottom. (0/−1) lies 3.39 eV above the valence-band top and 1.00 eV below the conduction-band bottom.", "At a charge of +1, one H atom nearby moves 1.3 Å, to lie between two empty sites, and then has 1 C at 1.08 Å, while 3 other H atoms move 0.7 to 1.2 Å, and two C have formed a bond of 1.56 Å. At a charge of 0, with one unpaired electron and 78% of the atoms' spin on five C, one H atom nearby moves 1.2 Å, and then has 1 C at 1.09 Å, while 5 other H atoms move 0.6 to 1.1 Å, and two C have formed a bond of 1.57 Å. At a charge of −1, one H atom nearby moves 1.4 Å, to lie between two empty sites, and then has 1 C at 1.20 Å.", "Formation energy, not settled: 2.26 eV with the Fermi level in mid-gap (0.94 eV at the valence-band top and 1.25 eV at the conduction-band bottom), with a chemical potential, counted from the element at 0 K, of −0.52 eV for H, in equilibrium with elemental C, solid ZnO from the Materials Project, solid C₃H₆N₆, solid NH₄CH₂O₂N from the Materials Project and solid ZnCO₃ from the Materials Project. By these energies the crystal can't form from H₂, N₂ and O₂ at 1000 K and 1 bar (−0.71 eV for H, −1.03 eV for N and −1.10 eV for O), so, of the growths that its competing phases allow, the one that needs the least of those gases is taken, whether or not it is the best. Under the conditions that favour it least, it costs 0.08 eV more. These energies put the crystal 240 meV per atom above its competing phases of other formulas, so it is taken as level with them, which narrows the chemical potentials' range or fixes them.", "At a charge of +1 the defect can capture an electron from the conduction-band bottom, which frees 3.08 eV. Its luminescence isn't settled, since its levels aren't, so these numbers are only for information. The atoms then move, by 3.7 amu^½ Å in mass-weighted distance, and give 0.64 eV to phonons, so the emission peaks at 2.43 eV. Of that relaxation, 0.24 eV is the correction for the cell's size, mostly for the ions' polarisation beyond it. The motion and its forces are only those within the cell. By the forces that set off that motion, the phonons' mean energy is 73 meV, and so the Huang–Rhys factor is 8.8. That makes the band 0.51 eV wide at half its height in the cold, and 0.54 eV at 300 K. The two states' parabolas cross 2.3 eV up, which is the classical barrier to capture without light. Any error in HSE06's gap passes into these energies.", "At a charge of +3 and +2 at least one starting structure didn't settle, or rearranged the whole cell, and is left out. It didn't settle on every site, so a lower one may have been missed.", "The remaining notes are on the crystal's structure and ground state.", "Its volume ends 5% smaller than in the measured structure from which it began. The calculation leaves out thermal and zero-point expansion."], "on_the_method": {"known_error": "This sort of defect wasn't checked systematically, but donors' levels deeper than 0.1 eV were 0.4 eV from measured ones on average, and anion vacancies' 0.6 eV; formation energies were 0.5 eV off for Schottky and Frenkel pairs, nearly all in halides, and a like calculation of neutral oxygen vacancies was 0.8 eV off."}}, "run_times": {"this_property": ["Our DFT code, r²SCAN single point (41 atoms, 24 k-points): 23 s on 4 vCPUs (AMD EPYC).", "Our DFT code, r²SCAN single point (41 atoms, 90 k-points): 21 s on 16 vCPUs (AMD EPYC).", "Our DFT code, r²SCAN single point with band energies, 2 runs (41 atoms, 24 k-points): 12 s (bands at 21 k-points) and 20 s (bands at 43 k-points) on 16 vCPUs (AMD EPYC).", "Our DFT code, HSE06 single point with band energies (41 atoms, 18 k-points, bands at 4 k-points): 97 s on 16 vCPUs (AMD EPYC).", "Our DFT code, r²SCAN single point with band energies (41 atoms, 48 k-points, bands at 4 k-points): 6 s on 16 vCPUs (AMD EPYC).", "Our DFT code, r²SCAN DFPT Γ-point phonons, permittivity and Born charges with their ground state (41 atoms, 24 k-points, further k-points of its own for the field's response): 68 s on 16 vCPUs (AMD EPYC).", "pydefect, finite-size charge corrections, 12 runs: 2 to 3 s each on 4 vCPUs, summing to 26 s.", "Its runs, timed or not, include those on the perfect crystal, and any on an element, but not those behind its hull of competing phases."]}}